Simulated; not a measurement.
{"formula": "LiAg3F4", "space_group": "Pmn2_1", "property": "Bader charges", "method": {"name": "r²SCAN, with Bader's analysis of the density", "program": "our DFT code", "known_error": "In our tests on over 100 crystals, our DFT code's and VASP's mean charges of an element differed by 0.01 e in the median, and by about 0.3 e at most, in perchlorates, where our DFT code's match a calculation with all the electrons."}, "notes": ["A Bader charge is not an oxidation state: in a salt it's usually smaller, and in an alloy it also counts how the atoms share the space.", "Our own script averages the atoms' charges, and gives any maximum of the density on a bond between two like atoms of a non-metal or metalloid to those atoms.", "The remaining notes are on the crystal's structure and ground state.", "r²SCAN puts Cu's and Ag's filled d levels too high, so such a compound's gap is typically 1 to 2 eV too narrow, and can close."], "values": {"mean_charges_e": {"Li": 0.91, "Ag": 0.73, "F": -0.77}, "mean_basin_volumes_Å3": {"Li": 2.9, "Ag": 19.5, "F": 14.5}}, "structure": {"cell": {"a": 6.944, "b": 6.857, "c": 5.02}, "sites": [["Li", "2a", 0, 0.2087, 0], ["Ag", "2a", 0, 0.8489, 0.4219], ["Ag", "4b", 0.1999, 0.6818, 0.9538], ["F", "2a", 0, 0.1784, 0.3694], ["F", "2a", 0, 0.9548, 0.8873], ["F", "4b", 0.2238, 0.3499, 0.9411]], "relaxed_in": "r²SCAN", "starting_structure": "a calculated one from the Alexandria database"}, "ground_state": {"method": "r²SCAN", "program": "our DFT code", "energy_above_hull_meV_per_atom": 73, "magnetic_order": "none"}, "run_times": {"this_property": ["Our DFT code, r²SCAN single point with Bader charges (16 atoms, 160 k-points): 40 s on 4 vCPUs (Intel Xeon)."]}}